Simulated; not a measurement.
{"formula": "Ra2YbWO6", "space_group": "Fm-3m", "property": "band gap", "method": {"name": "HSE06, without phonons or spin–orbit coupling", "program": "dft", "known_error": "In our tests on two compounds of divalent ytterbium, HSE06's gap without spin–orbit coupling was 0.3 and 0.85 eV narrower than the measured one."}, "notes": ["HSE06 with spin–orbit coupling isn't set up here for magnets.", "Spin–orbit coupling, which is left out, splits a partly filled f shell, and may change this gap markedly.", "The remaining notes are on the crystal's structure and ground state.", "Nearly all the compounds of Ra from which the hull is built are copies of like elements' compounds, so a missing competing phase is likelier than usual.", "r²SCAN binds trivalent Yb too weakly, by about 0.6 eV for each Yb atom beyond its usual error, and divalent YbCl₂ by 0.4, in our tests against measurement. It also puts Yb's filled 4f levels too high, which narrows the gap of a compound of divalent Yb or closes it.", "r²SCAN+U can choose the wrong magnetic order, or give one to a crystal that really has none."], "caution": "The crystal's structure or ground state is in some doubt; see the notes after the results.", "structure": {"cell": {"a": 8.48}, "sites": [["Ra", "8c", 0.25, 0.25, 0.25], ["Yb", "4a", 0, 0, 0], ["W", "4b", 0.5, 0.5, 0.5], ["O", "24e", 0.2688, 0, 0]], "relaxed_in": "r²SCAN+U (U = 3 eV on W)", "starting_structure": "a guess, made by putting other elements into another crystal's structure, with its cell estimated from like compounds, by learned potentials and a fit to DFT's volumes"}, "values": {"band_gap_eV": 0.71, "gap_type": "direct", "valence_top_at": "X", "conduction_bottom_at": "X", "least_direct_gap_eV": 0.71, "band_gap_with_spin_orbit_eV": null}, "ground_state": {"method": "r²SCAN+U", "program": "dft", "energy_above_hull_meV_per_atom": 6, "band_gap_eV": 0.0, "magnetic_order": "ferrimagnetic"}, "notes_on_the_results": {"notes": ["HSE06 loses the moments that r²SCAN+U has, so its result is for a state without any.", "The structure was relaxed as a metal's, since r²SCAN+U leaves it no gap.", "The remaining notes are on the crystal's structure and ground state.", "The crystal lies 6 meV per atom above another structure of this formula, one built by analogy with a form of Ba₂TbWO₆, in space group I4/mmm.", "A distortion to a lower symmetry strains the crystal by up to 0.4%, which is averaged out in the structure that is given.", "The crystal comes out as a metal with its U, which suits insulators: a U favours moments, and an order of charges or orbitals that would open a gap can be missed."]}, "run_times": {"this_property": ["HSE06 single point with band energies, 3 runs (10 atoms, 98 k-points, spin-polarised): from 6.7 min (bands at 6 k-points) to 12 min (bands at 8 k-points) on 32 vCPUs (Intel Xeon), summing to 29 min.", "PBEsol+U single point, 2 runs (10 atoms, 16 k-points, spin-polarised): 29 to 32 s each on 4 vCPUs (Intel Xeon).", "PBEsol+U search for the lowest filling of the orbitals (10 atoms, 16 k-points, spin-polarised, light settings): 20 s on 4 vCPUs (Intel Xeon).", "Together these used 16 vCPU-hours."]}}